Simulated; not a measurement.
{"formula": "MoSeS", "space_group": "R3m", "property": "Seebeck coefficient against doping and temperature", "of": {"carriers": "electrons"}, "method": {"name": "Boltzmann equation at a constant relaxation time, on HSE06's bands with spin–orbit coupling, as our own script fitted them to its levels and r²SCAN's", "program": "The DFT code and BoltzTraP2 26.3.1", "known_error": "In our tests on 16 doped crystals with gaps under 1 eV in r²SCAN, it missed 66 measured coefficients by 20 μV/K in the median, and nine in ten by under 70."}, "notes": ["BoltzTraP2 interpolated the bands from 395 k-points that symmetry leaves distinct, and misses further points near the edges by about 1 meV.", "Each mass is that of one parabolic band with as many electrons and the same conductivity or Seebeck coefficient.", "The values without an axis are for grains of all orientations side by side.", "While one sign of carrier conducts, the coefficient depends on how the relaxation time changes with energy, and not on its length. The second set of values has scattering in proportion to the density of states, which in doped crystals missed measurements by more, nearly always falling short, and sometimes had the wrong sign.", "Doping only moves the Fermi level in the static crystal's bands, which is crude at 10²¹ per cm³. Phonon drag and polarons are left out, and whether the crystal can be so doped or so heated isn't calculated."], "caution": "Some of these results are doubtful; see the notes after them.", "structure": {"cell": {"a": 3.241, "c": 19.07}, "sites": [["Mo", "3a", 0, 0, 0], ["Se", "3a", 0, 0, 0.2447], ["S", "3a", 0, 0, 0.4131]], "relaxed_in": "r²SCAN+rVV10", "starting_structure": "a calculated one from the Open Quantum Materials Database"}, "values": {"net_doping_per_cm3": [1e+18, 1e+19, 1e+20, 1e+21], "seebeck_coefficient_microvolt_per_K": {"300 K": [-615, -419, -236, -83], "600 K": [-718, -520, -324, -144], "900 K": [-766, -571, -373, -184]}, "seebeck_coefficient_with_scattering_by_density_of_states_microvolt_per_K": {"300 K": [-496, -302, -139, -52], "600 K": [-634, -436, -247, -94], "900 K": [-679, -502, -307, -131]}, "seebeck_coefficient_by_axis_microvolt_per_K": {"a": {"300 K": [-625, -429, -242, -81], "600 K": [-718, -520, -323, -139], "900 K": [-761, -566, -368, -177]}, "c": {"300 K": [-589, -393, -218, -90], "600 K": [-719, -521, -328, -158], "900 K": [-780, -585, -388, -203]}}, "conductivity_over_relaxation_time_1e18_per_ohm_m_s": {"300 K": [0.045, 0.45, 4.4, 39], "600 K": [0.04, 0.4, 3.9, 36], "900 K": [0.035, 0.35, 3.5, 32]}, "conductivity_over_relaxation_time_by_axis_1e18_per_ohm_m_s": {"a": {"300 K": [0.049, 0.49, 5.0, 45], "600 K": [0.045, 0.45, 4.5, 41], "900 K": [0.039, 0.39, 3.9, 36]}, "c": {"300 K": [0.037, 0.37, 3.4, 27], "600 K": [0.03, 0.3, 2.9, 27], "900 K": [0.027, 0.27, 2.7, 26]}}, "undoped_seebeck_coefficient_microvolt_per_K": {"900 K": -81}, "undoped_seebeck_coefficient_with_scattering_by_density_of_states_microvolt_per_K": {"900 K": 609}, "undoped_seebeck_coefficient_by_axis_microvolt_per_K": {"a": {"900 K": -82}, "c": {"900 K": -80}}, "undoped_conductivity_over_relaxation_time_1e18_per_ohm_m_s": {"900 K": 0.0028}, "undoped_conductivity_over_relaxation_time_by_axis_1e18_per_ohm_m_s": {"a": {"900 K": 0.0032}, "c": {"900 K": 0.0022}}, "undoped_carriers_of_each_sign_per_cm3": {"900 K": 4e+16}, "fermi_level_above_the_conduction_band_bottom_eV": {"300 K": [-0.1, -0.04, 0.02, 0.13], "600 K": [-0.29, -0.17, -0.04, 0.11], "900 K": [-0.49, -0.31, -0.13, 0.07]}, "conductivity_mass_in_electron_masses": {"300 K": [0.62, 0.62, 0.63, 0.72], "600 K": [0.71, 0.71, 0.71, 0.78], "900 K": [0.8, 0.8, 0.81, 0.87]}, "seebeck_mass_in_electron_masses": {"300 K": [2.6, 2.6, 2.8, 2.9], "600 K": [2.9, 2.9, 2.9, 2.9], "900 K": [2.8, 2.8, 2.8, 2.8]}, "highest_power_factor_over_relaxation_time_1e10_W_per_m_K2_s": {"300 K": 33, "600 K": 75, "900 K": 110}, "doping_at_that_power_factor_per_cm3": {"300 K": 4e+20, "600 K": 8e+20, "900 K": 1e+21}, "seebeck_coefficient_at_that_power_factor_microvolt_per_K": {"300 K": -142, "600 K": -157, "900 K": -184}, "gap_of_these_bands_eV": 1.34}, "ground_state": {"method": "r²SCAN+rVV10", "program": "dft", "energy_above_hull_meV_per_atom": 7, "magnetic_order": "none"}, "notes_on_the_results": {"notes": ["The bands are r²SCAN's, corrected by a fit to HSE06's own levels at 73 k-points. Near the edges the fit misses a point that is left out of it by about 4 meV, on average.", "The bands have a gap of 1.34 eV, against a gap of 0.94 eV in r²SCAN with spin–orbit coupling.", "Within 0.3 eV of their bottom, the conduction bands have minima at a point near k = (0.19, 0.19, 0) (6 valleys, with one spin), at a point near k = (0.33, 0.33, 0.07) (2 valleys, with one spin, 0.04 eV higher), at a point near k = (0.18, 0.18, 0) (6 valleys, with one spin, 0.05 eV higher) and at a point near k = (0.33, 0.33, 0.5) (2 valleys, with one spin, 0.07 eV higher). Here k is in the reciprocal axes of the conventional cell. Valleys with a barrier of under 15 meV between them count as one. Where the coupling parts the spins, a valley that is named for a point may lie beside it.", "At 900 K and light doping, the undoped crystal's own electrons and holes shrink the second set's values, which then hang on the gap.", "The undoped values hang on the gap, and the coefficient above all on the assumption that electrons and holes have the same relaxation time. At 900 K the two sets disagree even in its sign, so the bands alone don't settle it. At 900 K they hold only for a perfect crystal, since a real one's defects can outnumber so few carriers. At 300 and 600 K the gap is too wide for the sums to give them.", "The highest power factor is sought among the dopings of 10¹⁷ to 10²¹ per cm³ that give the coefficient the carriers' own sign, and leave the Fermi level within 0.5 eV of the gap. At 900 K it is still rising at one of those limits.", "The remaining notes are on the crystal's structure and ground state.", "At its size, the gap in r²SCAN+rVV10 is typically 20 to 40% too narrow, by our tests, and can be under half the real one."]}, "run_times": {"this_property": ["r²SCAN single point, 2 runs (3 atoms): 3 s (196 k-points) and 4 s (722 k-points) on 4 vCPUs (AMD EPYC).", "r²SCAN single point with band energies, 2 runs (3 atoms, 196 k-points): 4 s (bands at 37 k-points) and 6 s (bands at 151 k-points) on 4 vCPUs (AMD EPYC).", "r²SCAN+SOC single point with band energies, 5 runs (3 atoms, 196 k-points): from 8 s (bands at 28 k-points) to 21 s (bands at 198 k-points) on 4 vCPUs (AMD EPYC), summing to 67 s.", "Gaussian-process model of a hybrid's correction to the bands, 3 runs: 1 to 2 s each on 4 vCPUs (AMD EPYC), summing to 4 s.", "HSE06+SOC single point with band energies, 2 runs (3 atoms, 196 k-points, light settings): 62 s (bands at 25 k-points) and 66 s (bands at 20 k-points) on 16 vCPUs (AMD EPYC).", "BoltzTraP2, band interpolation and Boltzmann transport (3 atoms, 6 bands, 395 irreducible k-points): 9 s on 4 vCPUs (AMD EPYC).", "BoltzTraP2, band interpolation and search for valleys (3 atoms, 6 bands, 395 irreducible k-points): 6 s on 4 vCPUs (AMD EPYC).", "Together these used 41 vCPU-minutes."]}}